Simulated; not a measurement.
{"formula": "K2CO3", "space_group": "C2/c", "property": "quasiparticle band gap", "method": {"name": "G₀W₀ from r²SCAN, without phonons or spin–orbit coupling", "program": "dft", "known_error": "In our tests on 11 crystals to which it gave over 7 eV, G₀W₀ from r²SCAN missed the measured band gap by 0.45 eV on average and by up to 0.9, and was too wide in all five oxides and too narrow in three of four fluorides."}, "notes": ["Excitons absorb light below this gap: by some tens of meV in a covalent semiconductor, by up to several tenths of an eV in an oxide, and by 1 to 4 eV where molecular ions or separate groups, such as NO₂⁻ or VO₄³⁻, hold them.", "The DFT code gives the quasiparticle levels, and our own scripts extrapolate them in plane waves and k-points and interpolate them onto a denser mesh of k-points.", "Coordinates of k are in the reciprocal axes of the conventional cell."], "caution": "Some of these results are doubtful; see the notes after them.", "structure": {"cell": {"a": 5.592, "b": 10.033, "c": 6.752, "beta": 100.83}, "sites": [["K", "4a", 0, 0, 0], ["K", "4e", 0, 0.3344, 0.25], ["C", "4e", 0, 0.6681, 0.25], ["O", "4e", 0, 0.7969, 0.25], ["O", "8f", 0.1719, 0.3959, 0.6872]], "relaxed_in": "r²SCAN", "starting_structure": "a calculated one from the Materials Project"}, "values": {"band_gap_eV": 7.46, "gap_type": "direct, or nearly so", "valence_top_at": "Γ", "conduction_bottom_at": "Γ", "least_direct_gap_eV": 7.46, "numerical_error_eV": 0.11, "quasiparticle_weight_at_valence_top": 0.8, "quasiparticle_weight_at_conduction_bottom": 0.88, "gap_between_the_same_states_in_r²SCAN_eV": 4.61, "gap_between_the_same_states_with_bare_exchange_eV": 14.3}, "ground_state": {"method": "r²SCAN", "program": "dft", "energy_above_hull_meV_per_atom": 0, "band_gap_eV": 4.61, "magnetic_order": "none"}, "notes_on_the_results": {"notes": ["Other k-points, in another valley or along a flat band, lie so near an edge in energy that whether the gap is direct is too close to tell. Taken at face value, the valence band is 0.01 eV lower at the zone-boundary point k = (0, 0, 0.5) than at Γ.", "On 30 k-points, with the screening and the empty bands cut off at 100 eV, G₀W₀'s gap is an unconverged 6.75 eV. Extrapolating the mesh, from 18 and 30 points, changes that by −0.01 eV. Extrapolating the basis, by runs with harder PAW files and cutoffs of up to 260 eV on a coarser mesh, and by a remainder that is fitted to higher cutoffs in small cells, changes it by +0.72 eV. The numerical error is about ±0.11 eV, mostly from the basis."]}, "run_times": {"this_property": ["G₀W₀@r²SCAN quasiparticle energies with their ground state, 5 runs (12 atoms): from 10 s (3 k-points, 462 bands, 100 eV screening cutoff) to 46 s (30 k-points, 462 bands, 100 eV screening cutoff) on 4 vCPUs (Intel Xeon), summing to 1.8 min.", "G₀W₀@r²SCAN quasiparticle energies with their ground state (12 atoms, 3 k-points, 1,811 bands, 260 eV screening cutoff): 14 s on 16 vCPUs (Intel Xeon).", "r²SCAN single point with band energies (12 atoms, 48 k-points, bands at 15 k-points): 8 s on 4 vCPUs (Intel Xeon).", "Together these used 11 vCPU-minutes."]}}